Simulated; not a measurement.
{"formula": "RhIn", "space_group": "Pm-3m", "property": "phonon-limited electrical resistivity", "method": {"name": "An attempt at harmonic phonons and their coupling to the electrons by linear response in r²SCAN, without spin–orbit coupling, and then at the Boltzmann equation, whose result our own script scales to the converged plasma energy", "program": "dft", "known_error": "In our tests it gave 0.35 to 1.6 times the measured resistivities of 37 compounds, and typically 0.85 times. Those runs had passed the checks that this one failed."}, "notes": ["The DFT code relaxed the crystal again in r²SCAN, where its volume is the same. Linear response gave its harmonic phonons and their coupling to the electrons, on a mesh that stands for a supercell 16 Å wide. The electrons' smearing of 0.4 eV, with which the phonons were calculated, can hide a weak charge-density wave."], "caution": "Some of these results are doubtful; see the notes after them.", "structure": {"cell": {"a": 3.204}, "sites": [["Rh", "1a", 0, 0, 0], ["In", "1b", 0.5, 0.5, 0.5]], "relaxed_in": "r²SCAN", "starting_structure": "a measured one from the Crystallography Open Database"}, "values": {"resistivity_300K_microohm_cm": null}, "ground_state": {"method": "r²SCAN", "program": "dft", "energy_above_hull_meV_per_atom": 0, "magnetic_order": "none"}, "notes_on_the_results": {"notes": ["No value is given. Its Fermi surface has features that are too fine for the mesh.", "The run's numbers follow all the same. They may be far off.", "By the Boltzmann equation, phonons give a perfect crystal 10.0 μΩ cm at 300 K.", "Carriers, in r²SCAN: a plasma energy of 5.07 eV, 0.91 states per eV per atom at the Fermi level, and a root mean square speed of 0.42 × 10⁶ m/s.", "Scattering: λ = 0.61, and λ_tr = 0.36 with each collision counted by how much it turns the current. Half of λ_tr comes from phonons under 14.1 meV. The lifetime, by Drude's formula, is 19.0 fs.", "In μΩ cm, the resistivity is 1207 λ_tr over the square of the plasma energy in eV, times 0.97 for how fully 300 K excites the phonons, and times 0.62 for the rest: the current favours the states that scatter least, and the bands change within kT of the Fermi level. With only the temperature and the phonons' excitation changed, as in Ziman's formula, it rises by 0.352% per K at 300 K, and falls to 1.8 μΩ cm at 77 K, where that formula errs high.", "The mean free path, weighted by the current, is 25.1 nm. A square wire 8 nm wide would have 41.5 μΩ cm, if its walls scatter every electron diffusely.", "By Drude's formula, the resistivity is scaled from the plasma energy on the Fermi surface's mesh to the converged one. The mean free path isn't scaled, and its change with the mesh isn't given. With an eighth of the points on the mesh for the Fermi surface, the resistivity comes out 3% higher, and the wire's differs by 1%. The density of states on the mesh for the Fermi surface is 12% above the converged one, so λ is probably about as much too high. A narrower mesh of phonons, which stands for a supercell 14 Å wide, gave λ = 0.50. The phonons were calculated directly at only some of the wavevectors that would double the primitive cell, so an instability there could be missed. They are only interpolated at q = (0.5, 0, 0) and q = (0.5, 0.5, 0) in the reciprocal axes of the cell that is given. Correcting the interpolated phonons on a finer mesh of k-points moves λ by 20%, so it is rougher than usual.", "The Fermi level lies on a narrow peak, where the density of states is 68% above its mean over about 0.2 eV either way. The smeared phonons don't feel that peak, and scattering would wash it out, so λ may be too high. Spin fluctuations are left out, and if they are strong here they would add to the resistivity."]}, "run_times": {"this_property": ["r²SCAN single point (2 atoms, 256 k-points): 3 s on 4 vCPUs (AMD EPYC).", "r²SCAN relaxation, 2 runs (2 atoms, 2 steps): 8 s (2,916 k-points) and 10 s (6,912 k-points) on 4 vCPUs (AMD EPYC).", "r²SCAN DFPT electron–phonon coupling with its ground state, Boltzmann resistivity and Eliashberg equations, 2 runs (2 atoms): 7.4 min (1,458 k-points, 54-point q-mesh, 35,152-point fine k- and q-mesh) and 36 min (15×15×15 k-mesh, 5×5×5 q-mesh, 42×42×42 fine k- and q-mesh) on 16 vCPUs (AMD EPYC).", "Together these used 12 vCPU-hours."]}}